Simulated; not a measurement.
{"formula": "K2InPuCl6", "space_group": "P2_1/c", "property": "magnetic ordering temperature, exchange couplings and magnons", "method": {"name": "r²SCAN+U (U = 1 eV on Pu) fit to collinear orders' energies, with a classical Monte Carlo", "program": "The DFT code and UppASD 6.0.2", "known_error": "Our tests had too few crystals with such spins to give its error."}, "notes": ["These values belong to the calculated collinear order, which may well not be the real one, and another order would have others.", "The couplings are from the energies of collinear orders, with the relaxed crystal held. 13 runs were made, in cells of up to 40 atoms. The k-meshes have 8 to 18 points.", "The remaining notes are on the crystal's structure and ground state.", "With spin–orbit coupling a gap in r²SCAN+U is usually too narrow, so it needn't be nearer the real one than the gap without.", "r²SCAN+U can choose the wrong magnetic order, or give one to a crystal that really has none."], "caution": "Some of these results are doubtful; see the notes after them.", "structure": {"cell": {"a": 7.485, "b": 8.111, "c": 12.585, "beta": 122.27}, "sites": [["K", "4e", 0.2036, 0.0801, 0.7369], ["In", "2a", 0, 0, 0], ["Pu", "2d", 0.5, 0, 0.5], ["Cl", "4e", 0.1496, 0.1721, 0.4469], ["Cl", "4e", 0.2491, 0.7215, 0.4134], ["Cl", "4e", 0.4129, 0.0727, 0.2656]], "relaxed_in": "r²SCAN+U (U = 1 eV on Pu)", "starting_structure": "a calculated one from the Alexandria database"}, "values": {"curie_temperature_K": null}, "ground_state": {"method": "r²SCAN+U", "program": "dft", "energy_above_hull_meV_per_atom": 44, "magnetic_order": "ferromagnetic", "kind_of_order_is_decided_in_this_method": false}, "notes_on_the_results": {"notes": ["The fit is too poor for any of the figures below to be given as a value. Such a misfit comes from couplings of more than two spins, from orbitals that are filled differently in different orders, or from longer couplings than could be fitted.", "They are fitted to E = −Σ J e·e over pairs of unit vectors, so a positive J favours parallel spins. There are 4 couplings, out to 8.1 Å, which take in those of longer bonds. Of the couplings, 3 are too small to tell from none, and taken as none. The fit misses the energies by 0.03 meV per spin, where those energies span 0.06 meV per spin. The spins are Pu 5.0 μB, by the orders' net moments. Spin–orbit coupling is left out, and the functional describes the f moments of Pu badly, so what follows may be far from the truth.", "No coupling reaches 0.01 meV, so its spins are as good as free, and there are no values.", "The remaining notes are on the crystal's structure and ground state.", "The ground state's moments on plutonium are the spins alone, without the orbital moments that spin–orbit coupling brings. The real moments on plutonium, and their order, may be quite different, or they may vanish.", "The magnetic order is undecided, since the lowest states are too close to rank with confidence. The spins lie 7.5 Å or more apart and hardly couple, so they would be paramagnetic at all but the lowest temperatures.", "The gap depends on the order: in r²SCAN+U and on the same k-points, another state, with opposed spins and no net moment, has a gap that is 0.06 eV wider."]}, "run_times": {"this_property": ["r²SCAN+U single point, 12 runs (spin-polarised): from 57 s (20 atoms, 18 k-points) to 3.3 min (40 atoms, 12 k-points) on 16 vCPUs (Intel Xeon), summing to 26 min.", "r²SCAN+U single point (20 atoms, 18 k-points, spin-polarised): 2.6 min on 4 vCPUs (Intel Xeon).", "Together these used 7.0 vCPU-hours."]}}